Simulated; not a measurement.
{"material": "amorphous In₃₄Mg₃₀Zn₂₅Ga₁₁ oxide", "nominal_atomic_percent": {"Ga": 4.94, "In": 15.28, "Mg": 13.48, "O": 55.06, "Zn": 11.24}, "how_its_cells_were_made": "The learned potential PET-MAD-S 1.6 cooled 6 melts of about 99 atoms (starting temperature 3000 to 3300 K) at 68 to 220 K/ps, with its pressure corrected to DFT's, to 45% of their starting temperature, and then to 300 K in a few ps. VASP, in r²SCAN+rVV10 without spin, then relaxed each glass's atoms and volume at 0 K. Springs kept the hot anions from pairing. So fast a quench leaves more disorder than a real glass has, and the composition may really crystallise or unmix.", "cell": "Number 6 of 6. One cell's values scatter about the glass's.", "atoms_in_the_cell": {"Ga": 4, "In": 16, "Mg": 14, "O": 56, "Zn": 12}, "structure": {"method": "A learned potential's quench, last relaxed in r²SCAN+rVV10 by our DFT code.", "cubic_cell_side_angstrom": 10.735, "positions_angstrom": {"Ga": [[5.17, 3.65, 4.98], [9.4, 0.07, 6.62], [9.12, 4.82, 0.08], [0.72, 8.47, 6.62]], "In": [[2.56, 5.79, 5.76], [5.45, 1.85, 2.36], [2.23, 8.32, 3.27], [7.95, 10.42, 2.1], [7.48, 4.65, 7.94], [10.68, 5.36, 3.08], [7.38, 7.07, 2.15], [1.63, 4.7, 0.43], [10.63, 7.9, 0.26], [2.42, 1.68, 6.03], [10.53, 0.53, 3.88], [8.62, 7.88, 8.26], [2.72, 7.93, 9.45], [10.41, 3.2, 5.54], [4.11, 4.89, 8.54], [9.97, 2.52, 8.68]], "Mg": [[5.68, 10.14, 10.68], [10.08, 8.43, 3.07], [7.0, 2.14, 10.15], [3.32, 2.07, 0.29], [8.86, 10.52, 9.85], [3.39, 8.97, 6.2], [7.41, 1.47, 4.72], [8.11, 8.39, 4.99], [3.98, 5.4, 2.65], [0.41, 5.75, 8.48], [2.48, 2.85, 3.02], [1.01, 10.45, 9.37], [4.85, 0.36, 4.96], [6.88, 10.65, 7.72]], "O": [[1.65, 9.25, 0.12], [8.49, 5.42, 1.71], [1.95, 7.78, 5.32], [10.07, 9.11, 9.29], [10.39, 7.12, 7.19], [9.33, 4.06, 3.97], [9.37, 4.28, 7.09], [9.28, 1.39, 2.41], [10.48, 4.03, 1.09], [1.77, 1.78, 1.52], [1.18, 2.07, 4.39], [6.55, 3.07, 3.92], [3.47, 3.11, 7.28], [8.65, 0.87, 8.13], [3.97, 2.23, 4.51], [7.51, 6.52, 6.94], [3.72, 7.38, 2.33], [1.3, 6.54, 10.17], [5.89, 4.05, 6.64], [4.32, 9.32, 9.49], [6.55, 7.64, 4.07], [7.03, 9.05, 9.05], [9.34, 6.28, 9.68], [0.93, 9.86, 2.83], [4.67, 7.61, 6.77], [4.31, 0.53, 1.08], [3.24, 3.85, 10.16], [6.1, 8.73, 1.42], [6.85, 2.92, 1.19], [4.15, 3.41, 1.9], [9.39, 7.03, 4.29], [10.4, 1.03, 10.15], [5.69, 5.84, 1.63], [4.47, 6.71, 9.66], [5.92, 4.2, 9.32], [4.32, 5.31, 4.67], [8.4, 3.53, 9.66], [3.83, 9.53, 4.27], [0.76, 5.03, 5.19], [5.71, 1.12, 8.96], [7.41, 0.36, 0.24], [9.21, 1.43, 5.38], [6.25, 0.99, 6.2], [8.93, 8.5, 1.43], [0.66, 2.08, 7.15], [6.33, 0.29, 3.45], [2.46, 1.1, 9.45], [1.95, 9.05, 7.87], [8.21, 9.38, 6.65], [3.65, 0.15, 6.61], [0.21, 10.09, 5.93], [2.01, 4.77, 2.54], [8.9, 9.79, 3.86], [0.63, 3.97, 9.27], [0.59, 7.18, 2.24], [2.41, 5.88, 7.78]], "Zn": [[5.86, 6.67, 5.63], [5.18, 8.81, 3.15], [5.58, 4.29, 0.55], [5.49, 8.04, 8.46], [2.25, 10.63, 1.33], [2.06, 2.82, 8.66], [3.89, 0.22, 8.57], [8.04, 3.6, 2.63], [5.33, 2.27, 7.43], [9.5, 5.9, 5.83], [4.84, 7.34, 0.7], [10.6, 1.99, 1.09]]}}, "density": {"method": "The volume that VASP's r²SCAN+rVV10 gave after the learned potential's quench.", "known_error": "It was 4% from the measured density (root mean square) in 45 oxide glasses and dense films.", "g_per_cm3": 5.55}, "thermal_conductivity": {"method": "Calculated by the harmonic theory of Allen and Feldman, in r²SCAN+rVV10 without spin, by our plane-wave PAW DFT code. That relaxed the cell's atoms again at its volume, to 0.003 eV/Å, and found its force constants by perturbation theory, at 500 eV and Γ. They were interpolated to 4×4×4 wavevectors, with the long-ranged forces of the Born charges. A mode's diffusivity sums its couplings to the others by the heat flux, and we gave that sum's delta function a Gaussian's standard deviation of 1.1 meV, which is four spacings of the lower half of the modes. The modes have Bose–Einstein statistics, and the structure is frozen at every temperature. Anharmonicity, the long free paths of sound waves, any electrons' heat and a film's interfaces are left out.", "known_error": "It usually reads low, and it failed its check on films. For about 55 bulk oxide glasses at room temperature, it gave a median 0.8 of the measured value, and 0.65 to 1.1 for eight in ten. About a quarter of those were measured as diffusivities, which we multiplied by our own heat capacities. For 19 oxide and nitride films the median was 0.8 too, but that range was 0.5 to 1.6, and it predicted the changes between one laboratory's films no better than assuming none. In–Zn and In–Ga–Zn oxides read 0.45 to 0.75, and no oxide of Hf or Zr could be checked. Other temperatures are nearly unchecked, and the cold values can be much lower still, as Si₃N₄'s was at 100 K.", "at_300_k_w_per_m_k": 0.872, "along_x_y_and_z_at_300_k_w_per_m_k": [0.876, 0.863, 0.878], "by_temperature_w_per_m_k": {"100 K": 0.468, "150 K": 0.629, "200 K": 0.741, "250 K": 0.819, "300 K": 0.872, "400 K": 0.937, "500 K": 0.972, "600 K": 0.992}}, "dielectric_response": {"method": "Perturbation theory in r²SCAN+rVV10 by our DFT code, on a shifted 2×2×2 mesh, with the ions' part from the harmonic modes at Γ. One soft mode can dominate that part in a cell.", "known_error": "These weren't themselves checked against measurements. In 356 oxide cells both constants were a median 2% above those of a method in VASP, whose static constant erred by about 25% against measured oxides. That one was 1.6 to 1.8 times too high for five of nine films with much La or Zr, and only 0.4 to 0.6 of the four highest measured constants, those of Nb₂O₅, SrTa₂O₆, LaLuO₃ and a bismuth borate.", "electronic_dielectric_constant": 4.01, "static_dielectric_constant": 15.0, "mean_born_charges_e": {"Ga": 2.84, "In": 3.17, "Mg": 2.03, "O": -2.06, "Zn": 2.09}}, "notes_on_the_results": {"remarks": ["2 of the 6 melts showed Bragg peaks at first, and ended amorphous only when cooled again, faster."]}, "run_times": ["r²SCAN+rVV10 relaxation, perturbation theory with a field and Allen–Feldman sums in our DFT code (102 atoms): 622 s on 16 vCPUs (AMD EPYC)."]}